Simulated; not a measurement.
{"formula": "Sc4CuAu2Zn", "space_group": "R-3m", "property": "electric field gradients and quadrupole couplings", "method": {"name": "r²SCAN", "program": "dft", "known_error": "These runs use's own PAW data, which differ from the ground state's."}, "notes": ["The gradients are for atoms at rest. Vzz is the tensor's principal value of largest size. A coupling is the size of eQVzz/h, for the isotope's tabulated quadrupole moment Q (Stone, IAEA, INDC(NDS)-0833, 2021). A site's number counts its element's sites in the structure's order.", "Spin–orbit coupling is left out, which can move the gradients at and beside Au. In our tests it moved some heavy elements' by next to nothing, and Bi's in Bi₂Se₃ by over half."], "caution": "Some of these results are doubtful; see the notes after them.", "values": {"sites": {"Sc1": {"Vzz_1e21_V_per_m2": 0.05, "asymmetry": 0.0, "isotope": "45Sc", "quadrupole_coupling_size_MHz": 0.281, "highest_NQR_line_MHz": 0.06}, "Sc2": {"Vzz_1e21_V_per_m2": -0.08, "asymmetry": 0.0, "isotope": "45Sc", "quadrupole_coupling_size_MHz": 0.438, "highest_NQR_line_MHz": 0.094}, "Cu": {"Vzz_1e21_V_per_m2": 0.3, "asymmetry": 0.0, "isotope": "63Cu", "quadrupole_coupling_size_MHz": 1.6, "highest_NQR_line_MHz": 0.8}, "Au": {"Vzz_1e21_V_per_m2": 0.32, "asymmetry": 0.0, "Vzz_axis": "along c (towards a neighbouring Sc)", "isotope": "197Au", "quadrupole_coupling_size_MHz": 4.17, "highest_NQR_line_MHz": 2.09}, "Zn": {"Vzz_1e21_V_per_m2": -0.51, "asymmetry": 0.0, "isotope": "67Zn", "quadrupole_coupling_size_MHz": 1.51, "highest_NQR_line_MHz": 0.452}}}, "structure": {"cell": {"a": 4.722, "c": 23.098}, "sites": [["Sc", "6c", 0, 0, 0.1227], ["Sc", "6c", 0, 0, 0.373], ["Cu", "3a", 0, 0, 0], ["Au", "6c", 0, 0, 0.2478], ["Zn", "3b", 0, 0, 0.5]], "relaxed_in": "r²SCAN", "starting_structure": "a calculated one from the Alexandria database"}, "ground_state": {"method": "r²SCAN", "program": "dft", "energy_above_hull_meV_per_atom": 10, "magnetic_order": "none"}, "notes_on_the_results": {"notes": ["By Löwdin's projections in the DFT code, Au's d orbitals hold 9.56 electrons, and dxy + dx²−y² − (dxz + dyz)/2 − dz² is 0.00, with z along the axis of Vzz. These counts move charge from anions to cations, so they compare only between sites with like neighbours, and to about 0.03 electron. A positive imbalance makes Vzz more positive, but uneven p orbitals, which aren't counted, often outweigh it.", "The gradient at Au is less sure than the known error says. Those of linear gold(I) were 11 to 38% too small, and those of square-planar gold(III) up to 1.9 mm/s off, most of all where the measured one is near zero.", "At Sc1, Sc2, Cu and Zn, a coarser mesh of k-points may change the gradient by up to a quarter, or by 0.04 × 10²¹ V/m² where it is small."]}, "run_times": {"this_property": ["r²SCAN single point with electric field gradients (8 atoms, 2,916 k-points): 75 s on 4 vCPUs (Intel Xeon).", "r²SCAN single point with electric field gradients on a coarser k-mesh as a check (8 atoms, 1,372 k-points): 77 s on 4 vCPUs (Intel Xeon).", "r²SCAN single point (8 atoms, 784 k-points): 25 s on 4 vCPUs (AMD EPYC).", "Together these used 12 vCPU-minutes."]}}